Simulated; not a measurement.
{"series": "Ions by the loss of NMe2 from Mo(NtBu)ₙ(NMe2)2, in the gas", "what_changes": "the number of NtBu ligands, n", "about": "These values are gathered from the members' own records, and the series may have further members that aren't given here. A pair of members is compared in the methods that have both. The methods disagree on it if two put it in opposite orders, each by more than any stated margin, and it's otherwise too close to tell if one is within that margin. Signs are counted likewise. A percentage is null where the mean size is within the margin. Agreement between methods doesn't show that they're right.", "quantities": [{"quantity": "the threshold at 0 K of dissociative attachment, with the electron on what is lost, in eV", "methods_and_checks": ["A threshold is the least energy that an electron has to bring for the parts at rest, with no barrier or resonance calculated, and a negative one means that the step gives out energy. Single points in PySCF, in a triple-zeta basis with diffuse functions (quadruple zeta for CCSD(T)), on ωB97X-D3(BJ) structures, with a shared spin–orbit shift and, unless the value is vertical, zero-point energy. A member may never have been made. Each ion has the lowest form that any start reached. Other isomers weren't searched for, and may lie lower. Thresholds of attachment aren't checked against measurements."], "members": [{"member": "e⁻ + Mo(NMe2)2 → Mo(NMe2) + NMe2⁻", "ωB97M-V": 2.65, "PBE0-D3(BJ)": 2.69, "r²SCAN-D4": 2.62, "B2GP-PLYP-D3(BJ)": 2.86, "CCSD(T)": 2.85}, {"member": "e⁻ + Mo(NtBu)(NMe2)2 → Mo(NtBu)(NMe2) + NMe2⁻", "note": "The methods disagree on the spin of Mo(NtBu)(NMe2)2: the triplet is lower in PBE0-D3(BJ), by up to 0.02 eV. The relaxed Mo(NtBu)(NMe2)2 is taken as the singlet in every method.", "ωB97M-V": 2.65, "PBE0-D3(BJ)": 2.47, "r²SCAN-D4": 2.45, "B2GP-PLYP-D3(BJ)": 2.98}, {"member": "e⁻ + Mo(NtBu)2(NMe2)2 → Mo(NtBu)2(NMe2) + NMe2⁻", "ωB97M-V": 2.63, "PBE0-D3(BJ)": 2.72, "r²SCAN-D4": 2.66, "B2GP-PLYP-D3(BJ)": 2.99}], "agreement": {"margin": 0.05, "all methods": {"on_each_member's_sign": {"agree": 3, "disagree": 0}, "on_each_pair's_order": {"agree": 0, "disagree": 1, "too_close_to_tell": 2}}, "PBE0-D3(BJ) against ωB97M-V": {"on_each_member's_sign": {"agree": 3, "disagree": 0}, "on_each_pair's_order": {"agree": 0, "disagree": 0, "too_close_to_tell": 3}, "mean_difference": -0.0167, "mean_absolute_difference_as_percent_of_the_mean_size": 3.9, "mean_absolute_difference_in_changes_between_members_as_percent_of_their_mean_size": null}, "r²SCAN-D4 against ωB97M-V": {"on_each_member's_sign": {"agree": 3, "disagree": 0}, "on_each_pair's_order": {"agree": 0, "disagree": 0, "too_close_to_tell": 3}, "mean_difference": -0.0667, "mean_absolute_difference_as_percent_of_the_mean_size": 3.3, "mean_absolute_difference_in_changes_between_members_as_percent_of_their_mean_size": null}, "B2GP-PLYP-D3(BJ) against ωB97M-V": {"on_each_member's_sign": {"agree": 3, "disagree": 0}, "on_each_pair's_order": {"agree": 0, "disagree": 0, "too_close_to_tell": 3}, "mean_difference": 0.3, "mean_absolute_difference_as_percent_of_the_mean_size": 11.3, "mean_absolute_difference_in_changes_between_members_as_percent_of_their_mean_size": null}}}, {"quantity": "the threshold at 0 K of dissociative ionisation, in eV", "methods_and_checks": ["A threshold is the least energy that an electron has to bring for the parts at rest, with no barrier or resonance calculated, and a negative one means that the step gives out energy. Single points in PySCF, in a triple-zeta basis with diffuse functions (quadruple zeta for CCSD(T)), on ωB97X-D3(BJ) structures, with a shared spin–orbit shift and, unless the value is vertical, zero-point energy. A member may never have been made. Each ion has the lowest form that any start reached. Other isomers weren't searched for, and may lie lower. The check that follows covers only the members that are marked as within it. On 16 measured thresholds of dissociative ionisation (of halomethanes, three hydrides and three carbonyls), ωB97M-V is off by a mean of 0.25 eV (2.1%), which passes the limit of 3% that was set beforehand, as do its trends."], "members": [{"member": "e⁻ + Mo(NMe2)2 → Mo(NMe2)⁺ + NMe2 + 2 e⁻", "ωB97M-V": 9.25, "PBE0-D3(BJ)": 9.18, "r²SCAN-D4": 9.09, "B2GP-PLYP-D3(BJ)": 9.46, "CCSD(T)": 9.43}, {"member": "e⁻ + Mo(NtBu)(NMe2)2 → Mo(NtBu)(NMe2)⁺ + NMe2 + 2 e⁻", "note": "The methods disagree on the spin of Mo(NtBu)(NMe2)2: the triplet is lower in PBE0-D3(BJ), by up to 0.02 eV. The relaxed Mo(NtBu)(NMe2)2 is taken as the singlet in every method. The methods disagree on the spin of Mo(NtBu)(NMe2)⁺: the singlet is lower in B2GP-PLYP-D3(BJ), by up to 0.02 eV. The relaxed Mo(NtBu)(NMe2)⁺ is taken as the triplet in every method. Its own record has more doubts.", "ωB97M-V": 9.42, "PBE0-D3(BJ)": 9.08, "r²SCAN-D4": 9.0, "B2GP-PLYP-D3(BJ)": 9.67}, {"member": "e⁻ + Mo(NtBu)2(NMe2)2 → Mo(NtBu)2(NMe2)⁺ + NMe2 + 2 e⁻", "ωB97M-V": 9.56, "PBE0-D3(BJ)": 9.4, "r²SCAN-D4": 9.28, "B2GP-PLYP-D3(BJ)": 9.39}], "agreement": {"margin": 0.05, "all methods": {"on_each_member's_sign": {"agree": 3, "disagree": 0}, "on_each_pair's_order": {"agree": 0, "disagree": 3}}, "PBE0-D3(BJ) against ωB97M-V": {"on_each_member's_sign": {"agree": 3, "disagree": 0}, "on_each_pair's_order": {"agree": 2, "disagree": 1}, "mean_difference": -0.19, "mean_absolute_difference_as_percent_of_the_mean_size": 2.0, "mean_absolute_difference_in_changes_between_members_as_percent_of_their_mean_size": 87.1}, "r²SCAN-D4 against ωB97M-V": {"on_each_member's_sign": {"agree": 3, "disagree": 0}, "on_each_pair's_order": {"agree": 2, "disagree": 1}, "mean_difference": -0.287, "mean_absolute_difference_as_percent_of_the_mean_size": 3.0, "mean_absolute_difference_in_changes_between_members_as_percent_of_their_mean_size": 83.9}, "B2GP-PLYP-D3(BJ) against ωB97M-V": {"on_each_member's_sign": {"agree": 3, "disagree": 0}, "on_each_pair's_order": {"agree": 1, "disagree": 2}, "mean_difference": 0.0967, "mean_absolute_difference_as_percent_of_the_mean_size": 2.2, "mean_absolute_difference_in_changes_between_members_as_percent_of_their_mean_size": 135.5}}}, {"quantity": "the threshold at 0 K of dissociative attachment, with the electron on what remains, in eV", "methods_and_checks": ["A threshold is the least energy that an electron has to bring for the parts at rest, with no barrier or resonance calculated, and a negative one means that the step gives out energy. Single points in PySCF, in a triple-zeta basis with diffuse functions (quadruple zeta for CCSD(T)), on ωB97X-D3(BJ) structures, with a shared spin–orbit shift and, unless the value is vertical, zero-point energy. A member may never have been made. Each ion has the lowest form that any start reached. Other isomers weren't searched for, and may lie lower. Thresholds of attachment aren't checked against measurements."], "members": [{"member": "e⁻ + Mo(NMe2)2 → Mo(NMe2)⁻ + NMe2", "note": "In the reference determinant of B2GP-PLYP-D3(BJ), Mo(NMe2)⁻ is a mixture of spins (⟨S²⟩ is 6.49, against 6.00 for a pure quintet), which makes B2GP-PLYP-D3(BJ) less sure.", "ωB97M-V": 2.46, "PBE0-D3(BJ)": 2.68, "r²SCAN-D4": 2.63, "B2GP-PLYP-D3(BJ)": 2.81, "CCSD(T)": 2.66}, {"member": "e⁻ + Mo(NtBu)(NMe2)2 → Mo(NtBu)(NMe2)⁻ + NMe2", "note": "The methods disagree on the spin of Mo(NtBu)(NMe2)2: the triplet is lower in PBE0-D3(BJ), by up to 0.02 eV. The relaxed Mo(NtBu)(NMe2)2 is taken as the singlet in every method. In the reference determinant of B2GP-PLYP-D3(BJ), Mo(NtBu)(NMe2)⁻ is a mixture of spins (⟨S²⟩ is 2.26, against 2.00 for a pure triplet), which makes B2GP-PLYP-D3(BJ) less sure.", "ωB97M-V": 2.24, "PBE0-D3(BJ)": 2.3, "r²SCAN-D4": 2.35, "B2GP-PLYP-D3(BJ)": 2.69}, {"member": "e⁻ + Mo(NtBu)2(NMe2)2 → Mo(NtBu)2(NMe2)⁻ + NMe2", "ωB97M-V": 1.86, "PBE0-D3(BJ)": 2.13, "r²SCAN-D4": 2.09, "B2GP-PLYP-D3(BJ)": 2.41}], "agreement": {"margin": 0.05, "all methods": {"on_each_member's_sign": {"agree": 3, "disagree": 0}, "on_each_pair's_order": {"agree": 3, "disagree": 0}}, "PBE0-D3(BJ) against ωB97M-V": {"on_each_member's_sign": {"agree": 3, "disagree": 0}, "on_each_pair's_order": {"agree": 3, "disagree": 0}, "mean_difference": 0.183, "mean_absolute_difference_as_percent_of_the_mean_size": 8.4, "mean_absolute_difference_in_changes_between_members_as_percent_of_their_mean_size": 35.0}, "r²SCAN-D4 against ωB97M-V": {"on_each_member's_sign": {"agree": 3, "disagree": 0}, "on_each_pair's_order": {"agree": 3, "disagree": 0}, "mean_difference": 0.17, "mean_absolute_difference_as_percent_of_the_mean_size": 7.8, "mean_absolute_difference_in_changes_between_members_as_percent_of_their_mean_size": 20.0}, "B2GP-PLYP-D3(BJ) against ωB97M-V": {"on_each_member's_sign": {"agree": 3, "disagree": 0}, "on_each_pair's_order": {"agree": 3, "disagree": 0}, "mean_difference": 0.45, "mean_absolute_difference_as_percent_of_the_mean_size": 20.6, "mean_absolute_difference_in_changes_between_members_as_percent_of_their_mean_size": 33.3}}}]}